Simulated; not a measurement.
{"formula": "Ba8Sb5Cl", "space_group": "I-4", "property": "Mössbauer parameters", "of": {"nucleus": "121Sb"}, "method": {"name": "r²SCAN+rVV10", "program": "dft", "known_error": "In our tests its isomer shifts missed 16 measured ones by 0.5 mm/s on average, and its quadrupole couplings missed 83 measured ones of various elements, three of them Sb's, by 10% in the median."}, "notes": ["The parameters are for atoms at rest. Velocities are for the γ ray of 37.13 keV. The coupling is eQVzz, for the ground level's tabulated quadrupole moment Q of −543 mb (Stone, IAEA, INDC(NDS)-0833, 2021). A site's number counts its element's sites in the structure's order.", "The isomer shift is against InSb, from the density at the nucleus by a straight line that is fitted to the measured shifts of 16 sites. In our tests that line put InSb itself at +0.47 mm/s, and not at zero. How well it ranks similar crystals hasn't been tested.", "Spin–orbit coupling is left out, which can move the gradients at and beside Sb. In our tests it moved some heavy elements' by next to nothing, and Bi's in Bi₂Se₃ by over half.", "Where the asymmetry is near 1, the signs and Vzz's axis say little.", "The remaining notes are on the crystal's structure and ground state.", "Without spin–orbit coupling, a narrow gap in r²SCAN+rVV10 of a compound of Sb, Te, Hg or Tl can be too wide as well as too narrow.", "With spin–orbit coupling a gap in r²SCAN+rVV10 is usually too narrow, so it needn't be nearer the real one than the gap without."], "values": {"sites": {"Sb1": {"isomer_shift_mm_per_s": 1.14, "quadrupole_coupling_mm_per_s": -2.86, "Vzz_1e21_V_per_m2": 6.53, "asymmetry": 0, "Vzz_axis": "along c"}, "Sb2": {"isomer_shift_mm_per_s": 1.19, "quadrupole_coupling_mm_per_s": 2.36, "Vzz_1e21_V_per_m2": -5.38, "asymmetry": 0.97, "Vzz_axis": "at 37° to its shortest bond (to Ba)"}}, "mean_isomer_shift_mm_per_s": 1.18}, "structure": {"cell": {"a": 10.369, "c": 10.441}, "sites": [["Ba", "8g", 0.0727, 0.1771, 0.301], ["Ba", "8g", 0.074, 0.3175, 0.9357], ["Sb", "2a", 0, 0, 0], ["Sb", "8g", 0.1279, 0.2482, 0.6206], ["Cl", "2c", 0, 0.5, 0.25]], "relaxed_in": "r²SCAN+rVV10", "starting_structure": "a calculated one from the Alexandria database"}, "ground_state": {"method": "r²SCAN+rVV10", "program": "dft", "energy_above_hull_meV_per_atom": 17, "magnetic_order": "none"}, "notes_on_the_results": {"notes": ["By Löwdin's projections, Sb1's valence shell holds 1.52 s and 3.97 p electrons, of which the p orbital along the axis of Vzz holds 1.30 electrons, and the two across it 1.33 each on average; Sb2's valence shell holds 1.52 s and 3.99 p electrons, of which the p orbital along the axis of Vzz holds 1.34 electrons, and the two across it 1.32 each on average. These counts move charge from anions to cations, so they compare only between sites with like neighbours, and to about 0.03 electron. In our tests an imbalance of under 0.2 electron followed the gradient poorly. In a few test crystals an s electron was worth about −19 mm/s of shift, and a p electron +1."]}, "run_times": {"this_property": ["r²SCAN+rVV10 single point with electric field gradients (14 atoms, 4×4×4 k-mesh): 66 s on 4 vCPUs (Intel Xeon).", "r²SCAN+rVV10 single point (14 atoms, 4×4×4 k-mesh): 97 s on 4 vCPUs (Intel Xeon).", "Together these used 11 vCPU-minutes."]}}